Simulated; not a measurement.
{"formula": "ZrNb2Ge", "space_group": "Cmcm", "property": "optical response and colour of a metal", "method": {"name": "r²SCAN", "program": "dft", "known_error": "In our tests on 21 metals, its reflectance near 633 nm missed the measured one by 4 percentage points in the median, but by 19 to 28 in copper, TiN and AuAl₂, and in an earlier test by 38 in VN."}, "notes": ["The spectrum is that of independent particles, without local fields or spin–orbit coupling. The free electrons' damping isn't calculated, but taken as 0.1 eV. The transitions between bands are smeared by 0.1 eV, and their lifetimes, which would smooth peaks and dips, are left out.", "A reflectance is a flat surface's at normal incidence, and the colour is that of its mirror reflection in daylight. They and ε are means over polarisations. The film is free-standing and has that mean ε, and the sunlight is AM1.5G. The sphere is far smaller than the wavelength, and a value for a range is a mean over photon energy.", "The lowest plasmon is taken as the first energy at which ε₁ rises through zero with an ε₂ under 2, or under 5 if that zero is sharp. The strongest peak of energy loss can lie far higher. Over 8 eV ε₁ often grazes zero, so the plasmon can be many eV wide, and another zero could have counted. Its energy hasn't been tested against measurement."], "structure": {"cell": {"a": 3.661, "b": 19.991, "c": 4.054}, "sites": [["Zr", "4c", 0, 0.1958, 0.25], ["Nb", "4c", 0, 0.5649, 0.25], ["Nb", "4c", 0, 0.9409, 0.25], ["Ge", "4c", 0, 0.3373, 0.25]], "relaxed_in": "r²SCAN", "starting_structure": "a calculated one from the Alexandria database"}, "values": {"unscreened_plasma_energy_of_free_electrons_eV": 4.07, "least_unscreened_plasma_energy_over_polarisations_eV": 2.44, "polarisation_of_plasmon_and_onset": "along a", "lowest_plasmon_eV": 18.77, "interband_onset_eV": null, "reflectance_percent": {"450 nm": 51, "550 nm": 55, "633 nm": 58, "650 nm": 59}, "permittivity_at_633_nm": {"ε1": -2.7, "ε2": 23}, "interband_ε2": {"0.5 eV": 81, "0.75 eV": 59, "1 eV": 42, "1.25 eV": 35, "1.5 eV": 33, "2 eV": 22, "3 eV": 18, "5 eV": 11}, "plasmonic_quality_−ε1/ε2_at_633_nm": 0.12, "colour_CIELAB": {"L*": 79, "a*": 1, "b*": 4, "C*": 4}, "sunlight_absorbed_by_an_opaque_piece_percent": 39, "daylight_through_a_10_nm_film_percent": 22, "width_of_hyperbolic_range_eV": 0.0, "absorption_of_a_small_sphere_in_water_um2_per_um3": {"400 to 700 nm": 13, "700 to 1350 nm": 4.2}, "mean_interband_ε2_from_800_to_2500_nm": 47}, "ground_state": {"method": "r²SCAN", "program": "dft", "energy_above_hull_meV_per_atom": 28, "magnetic_order": "none"}, "notes_on_the_results": {"notes": ["The free electrons' plasma energy is 4.07 eV (5.0 along a, 2.4 along b and 4.4 along c). The plasmon is given for light polarised along a, where the crystal conducts best. That polarisation's ε₁ first rises through zero at 2.24 eV, but with an ε₂ of 18 that is too damped to count as a plasmon. The lowest zero that is sharp, or has little loss, is the plasmon at 18.77 eV.", "For light polarised along a, the ε₂ of the transitions between bands is already over 1 at 0.3 eV, the lowest energy that is looked at, so no onset is given. A clear window, in which it stays under 1 just above the plasmon, is looked for only where the plasmon lies under 5 eV.", "At 633 nm, depending on the polarisation, it reflects 58% along a, 60% along b and 56% along c, a contrast of 4 points.", "The absorption of a small sphere of it in water has no strong, clear peak between 0.5 and 5 eV, but rises to 48 μm² per μm³ by 5 eV. The sphere's plasmon needs ε₁ near −3.5 and a small ε₂.", "From 0.3 eV, the lowest energy that is looked at, to 1.11 eV, ε₁ is negative for one polarisation and positive for another, and that is the widest of several such stretches. But to count as hyperbolic it has to be larger in size than ε₂ in both, and no such range is 0.05 eV wide. Within that stretch it comes nearest at 0.68 eV, where ε is −32 + 59i along a, 13 + 65i along b and −40 + 84i along c."]}, "run_times": {"this_property": ["r²SCAN single point with independent-particle optics (8 atoms, 432 k-points, 128 bands, k·p interpolation between the k-points): 1.9 min on 4 vCPUs (AMD EPYC)."]}}